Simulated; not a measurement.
{"reaction": "Se(NMe2) → Se + NMe2", "what": "Loss of NMe2 from (dimethylamido)selenium as a radical, in the gas", "ligands": {"NMe2": "dimethylamido"}, "about": "Each species is calculated as one uncharged molecule in vacuum, in its lowest form found, whatever its form in a real solid, liquid or vapour. Molecules are chosen to fill series, and some have never been made.", "series": ["Loss of NMe2 from M(NMe2) as a radical, in the gas", "Loss of X from SeX as a radical, in the gas"], "method": {"program": "The DFT code, in Gaussian basis sets, with all electrons and scalar relativity (X2C).", "structures": "Shapes, conformers and spins were searched with the learned potential OrbMol-v2. The lowest few of each spin were then relaxed in PBE0-D3(BJ), which also gave the harmonic vibrations. That used x2c-TZVPPall on C and H, and the energies' basis on other atoms.", "energies": "Single points on those structures, each with a search for lower electronic states, in x2c-TZVPPall (quadruple zeta from K on) with added diffuse functions, and with no counterpoise correction. Open shells are unrestricted, and so is a singlet where that lowers it. Each species has the spin that is lowest in ωB97M-V, which is the main method. ωB97M(2) is a double hybrid.", "CCSD(T)": "On restricted Hartree–Fock orbitals, in x2c-TZVPPall, plus MP2's change on going to x2c-QZVPPall with added diffuse functions. Hf to Hg instead have cc-pwCVTZ-PP and cc-pwCVQZ-PP, with core potentials. The valence is correlated, with any shells just under it, and the rest is frozen. It isn't extrapolated to a complete basis.", "thermal_terms": "An ideal gas at 1 bar, of rigid rotors with PBE0-D3(BJ)'s unscaled harmonic vibrations. The entropy of modes under about 100 cm⁻¹ is damped by Grimme's formula. Only one conformer counts, so entropies and free energies of floppy molecules are rough. All the methods share these terms, and the spin–orbit shift.", "charges_and_bond_orders": "Intrinsic charges and spin populations come from the DFT code's own form of intrinsic atomic orbitals, and bond orders are Wiberg–Mayer indices in similar orbitals.", "spin_orbit_coupling": "Only degenerate radicals' first-order lowering is counted, from their PBE0 orbitals, or for a free atom from the DFT code's built-in PBE atom."}, "check_against_measurements": "This reaction counts as unchecked, as the check had too few cases like it. On 36 measured main-group bond enthalpies (nearly all to H, halogens or alkyls, and none of them to Ga or In), ωB97M-V is off by a mean of 10 kJ/mol (3.1%), and passes the marks that were set beforehand.", "check_of_the_search": "Of 139 random reactions that were searched again, with 2.5 times the effort and other random starts, 0 of 263 species and 2 of 32 saddles came out over 4 kJ/mol lower. The largest fall in a barrier was 41 kJ/mol (13%). The reaction enthalpies moved by a mean of 0.1 kJ/mol (0.04%). That leaves out 1 whose repeat hadn't ended.", "products_less_reactants": {"enthalpy_at_298_K_kJ_per_mol": {"ωB97M-V": 238.3, "PBE0-D3(BJ)": 245.2, "r²SCAN-D4": 238.7, "ωB97M(2)": 250.6, "CCSD(T)": 238.4}, "agreement": "The 5 values agree on its sign. They span 12 kJ/mol, or 5% of ωB97M-V's.", "its_parts_kJ_per_mol": {"ωB97M-V electronic energy": 258.8, "spin–orbit shift": -12.1, "PBE0-D3(BJ) zero-point energy": -11.6, "heating to 298 K": 3.1}, "PBE0-D3(BJ)_entropy_at_298_K_J_per_mol_K": 129, "ωB97M-V_Gibbs_energy_at_1_bar_kJ_per_mol": {"298 K": 200, "500 K": 173, "700 K": 147}, "D3(BJ)_dispersion's_part_of_PBE0's_value_kJ_per_mol": 7.6}, "the_broken_bond_in_PBE0-D3(BJ)": {"ligand": "NMe2", "distances_Å": {"Se–N": 1.782}, "bond_order": 1.29, "relaxed_force_constant_N_per_m": 443, "ligand's_intrinsic_charge_e": 0.02, "ligand's_Bader_charge_e": -0.21, "electronic_energy_to_part_the_unrelaxed_fragments_kJ_per_mol": 268, "their_relaxation_afterwards_kJ_per_mol": {"the rest": 0, "the ligand": -3}}, "ceilings_on_the_rate": {"method": "A rough ceiling, as no path was searched: the equilibrium constant, times the rate at which the two products would rejoin if every collision of hard spheres 5 Å across did so, and at most kT/h. A barrier to rejoining, a change of spin or the need to line up makes the real rate lower, perhaps by powers of ten. It's the forward rate alone, in the high-pressure limit, so a small molecule at a reactor's pressure can be far slower, and a surface far faster. The rates aren't checked against measurements, and an error of 10 kJ/mol changes one 8-fold at 300 °C. The methods share their entropies, whose error can be tenfold too, and isn't in the spread.", "200 °C": {"log10_of_the_rate_per_s": {"ωB97M-V": -9.7, "PBE0-D3(BJ)": -10.4, "r²SCAN-D4": -9.7, "ωB97M(2)": -11.0, "CCSD(T)": -9.7}, "spread_across_methods_in_powers_of_ten": 1.4, "in_ωB97M-V": {"set_by": "the products' parting", "ΔH_kJ_per_mol": 239, "log10_of_the_prefactor_of_exp(−ΔH/RT)_per_s": 16.7}}, "300 °C": {"log10_of_the_rate_per_s": {"ωB97M-V": -5.1, "PBE0-D3(BJ)": -5.7, "r²SCAN-D4": -5.1, "ωB97M(2)": -6.2, "CCSD(T)": -5.1}, "spread_across_methods_in_powers_of_ten": 1.1, "in_ωB97M-V": {"set_by": "the products' parting", "ΔH_kJ_per_mol": 239, "log10_of_the_prefactor_of_exp(−ΔH/RT)_per_s": 16.7}}, "400 °C": {"log10_of_the_rate_per_s": {"ωB97M-V": -1.9, "PBE0-D3(BJ)": -2.4, "r²SCAN-D4": -1.9, "ωB97M(2)": -2.8, "CCSD(T)": -1.9}, "spread_across_methods_in_powers_of_ten": 1.0, "in_ωB97M-V": {"set_by": "the products' parting", "ΔH_kJ_per_mol": 239, "log10_of_the_prefactor_of_exp(−ΔH/RT)_per_s": 16.7}}}, "species": [{"species": "Se(NMe2)", "name": "(dimethylamido)selenium", "formula": "C2H6NSe", "spin": "doublet", "⟨S²⟩_in_ωB97M-V": 0.755, "starts_relaxed": {"by the learned potential": 16, "by DFT, until clearly higher": 1}, "in_PBE0-D3(BJ)": {"bonds_to_the_centre": [{"ligand": "NMe2", "count": 1, "distances_Å": {"Se–N": 1.782}, "bond_order": 1.29, "relaxed_force_constant_N_per_m": 443, "ligand's_intrinsic_charge_e": 0.02}], "centre's_charge_e": {"intrinsic": -0.02, "Bader": 0.21}, "centre's_intrinsic_spin_population": 0.62, "dipole_moment_D": 2.76, "highest_filled_level_eV": -5.78, "orbital_gap_eV": 3.23, "zero_point_energy_kJ_per_mol": 214.3, "entropy_at_298_K_J_per_mol_K": 327, "strongest_harmonic_infrared_bands_[cm⁻¹,km/mol]": [[1018, 31], [1250, 24], [1479, 30], [3010, 122], [3057, 55]], "atoms_Å": "Se 0.000 0.000 0.000; C 0.394 -1.980 1.979; N 0.806 -1.418 0.718; C 1.928 -2.065 0.088; H -0.458 -1.429 2.367; H 0.116 -3.033 1.855; H 1.214 -1.932 2.705; H 2.810 -2.020 0.737; H 2.154 -1.574 -0.855; H 1.703 -3.121 -0.102"}}, {"species": "Se", "name": "selenium atom", "formula": "Se", "spin": "triplet", "⟨S²⟩_in_ωB97M-V": 2.003, "spins_tried": ["singlet", "triplet"], "electronic_energies_of_other_low_spins_over_this_one_kJ_per_mol": {"broken-symmetry singlet (a mixture of spins, with ⟨S²⟩ = 1.01 in ωB97M-V)": {"ωB97M-V": 37.3, "PBE0-D3(BJ)": 37.9, "r²SCAN-D4": 34.9, "ωB97M(2)": 42.4}}, "in_PBE0-D3(BJ)": {"centre's_intrinsic_spin_population": 2.0, "dipole_moment_D": 0.0, "highest_filled_level_eV": -6.86, "orbital_gap_eV": 2.66, "zero_point_energy_kJ_per_mol": 0.0, "entropy_at_298_K_J_per_mol_K": 177, "atoms_Å": "Se 0.000 0.000 0.000"}}, {"species": "NMe2", "name": "dimethylaminyl radical", "formula": "C2H6N", "smiles": "C[N]C", "spin": "doublet", "⟨S²⟩_in_ωB97M-V": 0.754}], "run_times": ["search over shapes, conformers and spins, with the learned potential OrbMol-v2, 2 runs (9 to 10 atoms): 11 to 19 s each on 4 vCPUs (AMD EPYC).", "PBE0-D3(BJ) relaxations and vibrations, in the DFT code, 3 runs (1 to 10 atoms): 16 to 176 s each on 4 vCPUs (AMD EPYC).", "single points in four functionals, with PBE0's charges and bond orders, in the DFT code, 4 runs (1 to 10 atoms): 11 to 104 s each on 4 vCPUs (AMD EPYC).", "CCSD(T) in a triple-zeta basis, and MP2 in a quadruple-zeta one, in the DFT code, 2 runs (9 to 10 atoms): 28 to 195 s each on 8 vCPUs (AMD EPYC).", "CCSD(T) in a triple-zeta basis, and MP2 in a quadruple-zeta one, in the DFT code (1 atoms): 7 s on 4 vCPUs (AMD EPYC).", "PBE0-D3(BJ) single points of the two unrelaxed fragments, in the DFT code (1 atoms): 8 s on 4 vCPUs (AMD EPYC)."]}